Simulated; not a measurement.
{"formula": "CaCuN", "space_group": "P4_2/mmc", "property": "elastic stiffness", "method": {"name": "r²SCAN, from the stresses under strains of about 1% with the atoms relaxed, at 0 K", "program": "dft", "known_error": "In our tests of r²SCAN on semiconductors and insulators without moments, the bulk modulus was typically 6% from the measured one (167 crystals), and the shear modulus 4%, mostly too high (57)."}, "notes": ["The constants are the independent ones, in Voigt's notation, with x along a and y in the plane of a and b.", "The first three moduli are a polycrystal's, as Hill's means of Reuss's and Voigt's bounds, and they give the sound speeds and the Debye temperature. The hydrostatic bulk modulus is a single crystal's, in the limit of zero pressure. The minimum conductivity is Cahill's estimate of what vibrations alone would carry in the same solid fully disordered, at high temperature, and isn't the crystal's.", "An elastically stable crystal can still have unstable vibrations."], "caution": "The crystal's structure or ground state is in some doubt; see the notes after the results.", "structure": {"cell": {"a": 3.667, "c": 6.755}, "sites": [["Ca", "2e", 0, 0, 0.25], ["Cu", "2b", 0.5, 0.5, 0], ["N", "2c", 0, 0.5, 0]], "relaxed_in": "r²SCAN", "starting_structure": "a calculated one from the Alexandria database"}, "values": {"bulk_modulus_GPa": 103, "shear_modulus_GPa": 53.4, "young_modulus_GPa": 137, "poisson_ratio": 0.28, "elastically_stable": true, "elastic_constants_GPa": {"C11": 263, "C12": 50.5, "C13": 49.3, "C33": 141, "C44": 41.8, "C66": 34.4}, "density_g_per_cm3": 4.3, "hydrostatic_bulk_modulus_GPa": 98.7, "bulk_modulus_bounds_GPa": [98.7, 107], "shear_modulus_bounds_GPa": [48.7, 58.1], "universal_anisotropy_index": 1.1, "bulk_over_shear_modulus": 1.93, "young_moduli_along_x_y_z_GPa": [242, 242, 125], "linear_compressibilities_along_x_y_z_per_TPa": [2.33, 2.33, 5.48], "longitudinal_sound_speed_km_per_s": 6.37, "transverse_sound_speed_km_per_s": 3.52, "mean_sound_speed_km_per_s": 3.93, "debye_temperature_K": 472, "minimum_lattice_thermal_conductivity_W_per_m_K": 1.2}, "ground_state": {"method": "r²SCAN", "program": "dft", "energy_above_hull_meV_per_atom": 0, "magnetic_order": "none"}, "notes_on_the_results": {"notes": ["The remaining notes are on the crystal's structure and ground state.", "In r²SCAN, a gap as narrow as this crystal's is often half the real one, or less."]}, "run_times": {"this_property": ["r²SCAN relaxation in a fixed cell for the elastic constants, 4 runs (6 atoms, 576 k-points): from 13 s to 40 s (both of those: 3 steps) on 4 vCPUs, summing to 96 s."]}}